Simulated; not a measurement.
{"material": "amorphous SiO₂/largely crystalline HfO₂ with an oxide layer of 75% Ta and 25% Dy", "family": "dipole layers between amorphous silica and largely crystalline hafnia", "design": {"dopant": "Dy", "codopant": "Ta", "share": 75}, "added_cations_1e14_per_cm2": {"Dy": 1.81, "Ta": 5.44}, "method": "Learned potentials made this structure. NEP89 quenched the two films, and PET-MAD relaxed them, and then, with every mass set to 25 u, melted the middle of the stack at 5000 K, held it at 3200 K for 4.5 ps, cooled it to 1400 K in 9 ps and then to 100 K, and relaxed it. r²SCAN in our DFT code at 500 eV (PAW, Γ point, dipole correction) then relaxed it for up to 12 steps, towards 0.12 eV/Å. Atoms tagged 0 stayed where the potentials put them, and those tagged 2 moved as one body. The undoped stacks' and crystalline oxides' values were calculated beforehand in our DFT code, with the same PAW files. A threshold shift is the vacuum step of a blank, which is the same stack with a layer of HfO₂, less this stack's. The learned potential is poor for open 4f shells, so it melted Y in place of Dy, and only the DFT relaxation tells the two apart. There Dy is trivalent, with its 4f electrons held in the core, so their levels are left out of the gap.", "check_against_measurements": "This method missed its check: for six elements, differences between mean shifts were 0.32 V off, where 0.25 was allowed and predicting no change gives 0.44. That supports a large change's direction, and not its size. The other quantities are unchecked. Measured with Dy alone, in other stacks: about −0.25 V from a 1 nm cap, of which an unknown share reached the interface (Van Elshocht et al., Journal of Vacuum Science and Technology B 27, 209, 2009).", "limits": "There is no silicon channel, gate metal or fixed charge, and the layer was put at the interface by hand. The potentials have no explicit long-range electrostatics. PET-MAD's energies favour large dipoles more than r²SCAN's do, so it probably exaggerates differences between layers. The slab's free faces can set its gap. The melt's height is fixed by an assumed volume for each oxide, which the added thickness mostly repeats.", "note": "This is one small glass. Its step scatters from glass to glass by 0.6 to 1.2 V, depending on the layer, so only the mean of many is a prediction. A state's shares are as our DFT code divides it among the atoms, and another division would give other shares.", "caution": "Some of these results are doubtful; see the notes after them.", "zero_of_the_shifts": "The blank only adds HfO₂ to HfO₂, which should shift nothing, yet its vacuum step lies 0.26 ± 0.05 V from that of the stack with no layer, for an unknown cause. So the zero of these shifts is unsure by about that much, and those from the blank were mostly more negative than the measured ones. This layer's mean shift is negative from the blank and positive from the stack with no layer, so the calculation doesn't show which way it moves a threshold.", "threshold_shift_of_all_cells_V": {"mean": -0.129, "standard_error": 0.079, "cells": 127, "mean_from_the_stack_with_no_layer": 0.136}, "r2SCAN": {"vacuum_step_hafnia_less_silica_eV": -1.823, "slab_gap_eV": 3.852, "highest_filled_state_shares": {"Si": 0.0, "O": 0.95, "Hf": 0.05, "Ta": 0.01, "Dy": 0.0}, "lowest_empty_state_shares": {"Si": 0.01, "O": 0.35, "Hf": 0.09, "Ta": 0.54, "Dy": 0.0}, "threshold_shift_V": -0.09, "largest_force_left_eV_per_angstrom": 0.055, "dopants": {"Dy": {"effective_coordination_number": 4.79, "oxygen_bond_angstrom": 2.23, "share_of_its_oxygens_on_Si": 0.67, "share_of_its_oxygens_on_Hf": 0.22}, "Ta": {"effective_coordination_number": 4.92, "oxygen_bond_angstrom": 1.927, "share_of_its_oxygens_on_Si": 0.31, "share_of_its_oxygens_on_Hf": 0.59}}, "Si_O_Si_bridges": 41, "oxygens_on_one_Si": 14, "O_O_bonds": 0}, "structure_from_the_learned_potentials": {"cell_angstrom": [10.5, 10.5, 30.0], "elements": "Si Si O O O O Si Si O Si Si Si O O Si O O O O O Si Si Si O Si Si O O Si Si O Si O O O O O Si Si O O O O O O O O O O O Si O Si O O O Si O O O Si O O O O O O O O Si Si O O O O O O O O Hf Hf O Hf Hf O O Hf O O Hf Hf O O O Hf O O O O O O O Hf O O Hf Hf Hf Hf O O Hf Hf O O O Hf Hf O O O O O O Hf O O Hf Hf O O O O Hf O O Hf O O O Hf O Hf O O Ta O Ta O O Dy Ta O O O Ta O O O O O Dy O Ta O O O O O Ta", "tags": "01010001011101111101010101100000111011110001101110110101101000011001101012222211222222211221121212121111111222211221222111212212121221111122111111111111111111111111111111", "positions_angstrom": [[0.085, 1.847, 6.514], [1.059, 8.245, 9.602], [5.733, 1.923, 9.176], [2.409, 10.296, 12.94], [9.48, 2.924, 5.883], [9.494, 8.159, 6.454], [8.336, 3.964, 6.51], [0.953, 10.136, 12.257], [6.788, 7.422, 6.224], [3.12, 0.973, 13.775], [6.963, 2.095, 10.208], [10.317, 8.923, 14.891], [6.843, 3.628, 5.935], [3.361, 7.499, 12.147], [4.631, 8.319, 11.498], [1.01, 3.47, 13.12], [5.926, 7.735, 12.402], [0.182, 1.125, 12.155], [8.656, 5.58, 6.405], [7.528, 0.765, 14.091], [0.212, 9.227, 6.805], [1.115, 4.68, 14.206], [4.4, 2.756, 8.781], [10.121, 5.24, 14.211], [8.275, 7.118, 6.886], [8.738, 7.325, 10.054], [1.204, 9.294, 10.886], [4.267, 8.167, 5.442], [3.259, 9.254, 6.193], [3.869, 7.798, 8.561], [1.657, 8.867, 6.082], [5.261, 3.991, 6.196], [3.34, 2.194, 12.749], [8.465, 5.915, 10.912], [9.101, 7.874, 14.908], [4.216, 2.88, 5.571], [4.944, 9.858, 11.691], [3.931, 3.405, 11.807], [6.015, 6.921, 13.821], [3.734, 3.112, 10.209], [1.594, 2.156, 5.965], [10.28, 0.24, 6.318], [2.362, 7.375, 8.989], [4.738, 7.899, 9.927], [0.04, 9.313, 13.334], [8.092, 7.309, 8.506], [8.374, 1.554, 9.565], [3.16, 4.829, 11.951], [7.25, 3.687, 10.522], [3.715, 9.208, 7.763], [8.656, 4.334, 10.995], [8.208, 8.594, 10.865], [5.203, 6.975, 6.122], [7.441, 6.189, 13.703], [8.313, 3.641, 8.09], [9.67, 2.125, 14.477], [10.238, 2.471, 12.999], [0.012, 2.103, 8.115], [10.379, 7.211, 9.951], [4.516, 6.73, 7.561], [3.172, 1.799, 6.242], [5.078, 5.465, 5.496], [3.427, 1.845, 7.853], [2.055, 5.952, 13.914], [9.895, 3.759, 10.104], [3.462, 0.288, 5.685], [4.916, 3.97, 7.808], [1.136, 8.378, 15.683], [6.852, 1.383, 11.635], [9.313, 2.744, 8.984], [3.345, 6.081, 12.941], [0.502, 9.185, 8.423], [0.329, 9.684, 20.514], [4.222, 4.192, 22.745], [1.746, 2.436, 24.502], [4.554, 5.941, 24.556], [9.804, 2.434, 24.557], [1.746, 5.939, 24.503], [2.804, 2.38, 20.975], [6.748, 4.123, 16.965], [3.112, 9.438, 23.029], [6.994, 9.44, 24.501], [5.7, 7.687, 24.131], [0.448, 4.184, 24.132], [4.222, 0.689, 22.746], [1.694, 7.689, 22.544], [0.447, 7.685, 24.131], [2.841, 9.398, 20.935], [5.249, 0.819, 18.512], [0.45, 0.684, 24.132], [8.362, 9.437, 23.029], [10.344, 4.331, 19.014], [5.494, 5.756, 20.458], [9.474, 0.686, 22.744], [4.002, 2.32, 19.296], [6.945, 7.685, 22.544], [2.721, 6.001, 20.584], [1.746, 9.437, 24.502], [0.192, 6.076, 20.706], [6.996, 5.94, 24.504], [1.594, 4.044, 15.633], [2.648, 0.642, 19.083], [6.617, 4.047, 20.464], [7.708, 6.09, 16.807], [2.708, 3.938, 18.945], [9.183, 6.016, 19.193], [1.336, 4.324, 20.41], [3.111, 5.941, 23.03], [5.697, 0.687, 24.132], [4.554, 9.438, 24.556], [6.992, 2.437, 24.501], [3.973, 9.462, 19.006], [6.101, 7.535, 17.143], [9.805, 5.935, 24.554], [1.694, 4.188, 22.546], [4.853, 7.567, 18.886], [8.361, 2.435, 23.03], [8.362, 5.936, 23.029], [4.552, 2.441, 24.558], [7.906, 9.338, 20.986], [7.834, 4.216, 18.766], [5.286, 5.718, 17.098], [9.472, 4.183, 22.746], [5.563, 2.283, 20.649], [3.112, 2.44, 23.029], [6.944, 0.687, 22.545], [8.155, 2.564, 20.845], [5.697, 4.189, 24.133], [9.252, 2.475, 18.904], [6.942, 4.189, 22.546], [8.034, 5.947, 20.852], [1.694, 0.69, 22.544], [9.473, 7.686, 22.742], [6.516, 7.694, 20.466], [5.905, 2.488, 16.005], [0.419, 1.922, 17.548], [6.934, 0.553, 20.393], [8.27, 0.768, 18.997], [4.223, 7.69, 22.743], [9.804, 9.435, 24.556], [1.294, 7.844, 20.422], [7.489, 7.541, 18.746], [4.055, 5.59, 18.858], [5.498, 9.514, 20.355], [8.962, 3.436, 12.405], [5.245, 0.704, 16.489], [1.941, 1.336, 14.917], [8.702, 5.984, 15.165], [8.379, 2.453, 16.968], [4.393, 0.578, 14.714], [7.068, 9.822, 12.242], [1.155, 7.251, 17.233], [5.286, 3.84, 18.685], [5.38, 3.643, 12.401], [4.687, 5.985, 13.856], [8.52, 1.03, 15.691], [9.821, 10.198, 15.797], [2.238, 8.371, 18.649], [10.275, 6.11, 16.673], [6.996, 0.032, 16.47], [3.518, 2.023, 17.1], [6.917, 2.868, 13.502], [6.079, 7.844, 15.14], [1.45, 0.638, 20.576], [0.352, 2.152, 20.289], [7.696, 4.22, 15.167], [10.451, 7.568, 18.761], [4.685, 9.337, 17.041], [2.583, 6.129, 17.445], [1.802, 2.373, 16.453]]}, "structure_after_r2SCAN": {"cell_angstrom": [10.5, 10.5, 30.0], "elements": "Si Si O O O O Si Si O Si Si Si O O Si O O O O O Si Si Si O Si Si O O Si Si O Si O O O O O Si Si O O O O O O O O O O O Si O Si O O O Si O O O Si O O O O O O O O Si Si O O O O O O O O Hf Hf O Hf Hf O O Hf O O Hf Hf O O O Hf O O O O O O O Hf O O Hf Hf Hf Hf O O Hf Hf O O O Hf Hf O O O O O O Hf O O Hf Hf O O O O Hf O O Hf O O O Hf O Hf O O Ta O Ta O O Dy Ta O O O Ta O O O O O Dy O Ta O O O O O Ta", "tags": "01010001011101111101010101100000111011110001101110110101101000011001101012222211222222211221121212121111111222211221222111212212121221111122111111111111111111111111111111", "positions_angstrom": [[0.085, 1.847, 6.514], [1.035, 8.196, 9.566], [5.733, 1.923, 9.176], [2.289, 10.223, 12.865], [9.48, 2.924, 5.883], [9.494, 8.159, 6.454], [8.336, 3.964, 6.51], [0.835, 10.068, 12.188], [6.788, 7.422, 6.224], [2.997, 0.895, 13.692], [6.961, 2.072, 10.192], [10.156, 8.779, 14.765], [6.843, 3.628, 5.935], [3.271, 7.458, 12.102], [4.554, 8.282, 11.489], [0.928, 3.379, 13.021], [5.861, 7.651, 12.328], [0.072, 1.051, 12.066], [8.656, 5.58, 6.405], [7.481, 0.636, 13.987], [0.212, 9.227, 6.805], [0.985, 4.596, 14.103], [4.4, 2.756, 8.781], [9.98, 5.135, 14.028], [8.275, 7.118, 6.886], [8.74, 7.279, 10.039], [1.135, 9.222, 10.851], [4.267, 8.167, 5.442], [3.259, 9.254, 6.193], [3.869, 7.798, 8.561], [1.657, 8.867, 6.082], [5.261, 3.991, 6.196], [3.273, 2.131, 12.704], [8.45, 5.883, 10.903], [8.951, 7.719, 14.743], [4.216, 2.88, 5.571], [4.877, 9.81, 11.734], [3.843, 3.365, 11.772], [5.941, 6.784, 13.705], [3.678, 3.088, 10.178], [1.594, 2.156, 5.965], [10.28, 0.24, 6.318], [2.362, 7.375, 8.989], [4.726, 7.9, 9.922], [-0.106, 9.252, 13.243], [8.092, 7.309, 8.506], [8.377, 1.551, 9.562], [3.051, 4.778, 11.907], [7.213, 3.663, 10.53], [3.715, 9.208, 7.763], [8.622, 4.304, 11.003], [8.235, 8.55, 10.864], [5.203, 6.975, 6.122], [7.312, 5.972, 13.556], [8.313, 3.641, 8.09], [9.616, 2.002, 14.425], [10.155, 2.379, 12.937], [0.012, 2.103, 8.115], [10.371, 7.136, 9.886], [4.516, 6.73, 7.561], [3.172, 1.799, 6.242], [5.078, 5.465, 5.496], [3.427, 1.845, 7.853], [1.928, 5.88, 13.853], [9.875, 3.745, 10.122], [3.462, 0.288, 5.685], [4.916, 3.97, 7.808], [0.989, 8.227, 15.527], [6.803, 1.313, 11.587], [9.313, 2.744, 8.984], [3.223, 6.036, 12.889], [0.502, 9.185, 8.423], [0.052, 9.468, 20.289], [3.903, 3.977, 22.563], [1.426, 2.221, 24.321], [4.235, 5.726, 24.375], [9.485, 2.219, 24.376], [1.426, 5.724, 24.322], [2.517, 2.176, 20.786], [6.579, 3.953, 16.817], [2.792, 9.223, 22.848], [6.675, 9.225, 24.32], [5.38, 7.472, 23.95], [0.129, 3.969, 23.95], [3.903, 0.474, 22.564], [1.375, 7.474, 22.362], [0.128, 7.47, 23.949], [2.549, 9.194, 20.758], [5.052, 0.632, 18.389], [0.131, 0.47, 23.951], [8.043, 9.222, 22.848], [10.082, 4.14, 18.829], [5.202, 5.543, 20.294], [9.155, 0.471, 22.563], [3.746, 2.119, 19.13], [6.625, 7.47, 22.362], [2.436, 5.788, 20.37], [1.426, 9.222, 24.321], [-0.094, 5.874, 20.541], [6.677, 5.725, 24.322], [1.428, 3.931, 15.528], [2.4, 0.43, 18.897], [6.33, 3.845, 20.298], [7.653, 5.898, 16.771], [2.426, 3.724, 18.719], [8.896, 5.821, 19.007], [1.062, 4.13, 20.213], [2.792, 5.726, 22.848], [5.378, 0.472, 23.95], [4.234, 9.223, 24.375], [6.673, 2.222, 24.32], [3.733, 9.258, 18.822], [5.929, 7.377, 17.016], [9.486, 5.72, 24.373], [1.375, 3.973, 22.365], [4.607, 7.364, 18.73], [8.042, 2.22, 22.849], [8.043, 5.721, 22.848], [4.232, 2.226, 24.376], [7.609, 9.139, 20.805], [7.582, 4.011, 18.648], [5.16, 5.55, 16.954], [9.153, 3.968, 22.564], [5.272, 2.094, 20.506], [2.792, 2.225, 22.848], [6.625, 0.472, 22.364], [7.862, 2.337, 20.677], [5.378, 3.974, 23.951], [8.994, 2.271, 18.773], [6.623, 3.974, 22.365], [7.745, 5.747, 20.676], [1.375, 0.475, 22.363], [9.154, 7.472, 22.561], [6.224, 7.499, 20.308], [5.732, 2.353, 15.831], [0.181, 1.736, 17.365], [6.654, 0.356, 20.2], [8.015, 0.565, 18.818], [3.904, 7.475, 22.561], [9.485, 9.22, 24.375], [1.02, 7.622, 20.228], [7.251, 7.401, 18.618], [3.829, 5.381, 18.659], [5.203, 9.314, 20.207], [8.876, 3.332, 12.377], [5.096, 0.567, 16.364], [1.811, 1.269, 14.812], [8.574, 5.825, 15.049], [8.168, 2.317, 16.847], [4.248, 0.418, 14.616], [7.025, 9.744, 12.183], [0.995, 7.062, 17.039], [5.03, 3.636, 18.511], [5.291, 3.619, 12.353], [4.562, 5.935, 13.801], [8.434, 0.893, 15.588], [9.669, 10.006, 15.735], [2.003, 8.172, 18.474], [10.165, 5.902, 16.427], [6.844, -0.069, 16.314], [3.352, 1.838, 16.96], [6.807, 2.753, 13.414], [6.078, 7.678, 15.041], [1.183, 0.411, 20.384], [0.082, 1.936, 20.122], [7.584, 4.08, 15.068], [10.236, 7.313, 18.542], [4.556, 9.152, 16.905], [2.446, 5.966, 17.224], [1.619, 2.268, 16.366]]}, "notes_on_the_results": {"known_limit": "Where our DFT code holds a lanthanide's 4f shell in the core, it uses pslibrary's PAW files with an added f projector. That projector was set by agreement with VASP, so a repeat in VASP isn't wholly independent. "}, "run_times": ["melt and quench of 2 cells with the learned potential PET-MAD, 64 runs (170 atoms): 2,599 to 6,915 s each on 4 vCPUs (AMD EPYC, Intel Xeon).", "r²SCAN relaxation in our DFT code, 128 runs (170 atoms): 125 to 1,267 s each on 16 vCPUs (AMD EPYC, Intel Xeon).", "HSE06 single point in our DFT code, 4 runs (170 atoms): 543 to 1,200 s each on 16 vCPUs (AMD EPYC, Intel Xeon)."]}